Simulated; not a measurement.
{"formula": "SmScO3", "space_group": "Pnma", "property": "relaxed structure and ground state", "method": {"name": "PBE0", "program": "our DFT code", "in_general": "The crystal is relaxed with density functional theory in our DFT code, a plane-wave PAW code, using PBE0, a hybrid functional with a quarter of exact exchange, with spin. DFT starts from a learned potential's guess (PET-MAD or PET-OMat) where that lies near the starting structure, and from the starting structure too where the guess goes far. A few collinear magnetic orders are tried wherever a moment survives, and the relaxation keeps the starting symmetry unless such an order lowers it. All this is at 0 K, for perfectly ordered crystals, without zero-point energy, spin–orbit coupling, a Hubbard U or long-range dispersion forces. Here r²SCAN relaxes each crystal first and searches its magnetic orders. PBE0 then relaxes it again on a coarser k-mesh, and its energy is corrected to the usual mesh by the change that r²SCAN shows between the two. In HSE06, where we tested it, that leaves an error of about 2 meV per atom in an insulator, and up to 20 in a metal. Where both functionals give a crystal no moments and a gap of over 0.15 eV, and r²SCAN shows that the coarser mesh displaces its structure, that is corrected in the same way.", "caveats": ["Holding 4f in the core can leave false steps in formation energy against La and Lu, which keep it in the valence. We haven't measured them in PBE0. A frozen 4f shell overstates the lanthanides' contraction. In our r²SCAN tests against measured cells, insulators' volumes were typically 2% too large with Pr or Nd and 1 to 2% too small with Dy to Tm, against 0.5% too large with Y, La or Lu.", "Our PAW files hold the 4f electrons of Sm in the core, as those of a trivalent ion, so its 4f moments and levels are left out unless a method treats that shell by name."]}, "notes": ["Sm is calculated as trivalent, with its 4f electrons held in the core, so their moment and levels are left out. Its PAW file is pslibrary's, regenerated by Quantum ESPRESSO 7.5's atomic code with an added f projector that was set by agreement with VASP.", "Holding 4f in the core can leave false steps in formation energy against La and Lu, which keep it in the valence. We haven't measured them in PBE0. A frozen 4f shell overstates the lanthanides' contraction. In our r²SCAN tests against measured cells, insulators' volumes were typically 2% too large with Pr or Nd and 1 to 2% too small with Dy to Tm, against 0.5% too large with Y, La or Lu."], "values": {"volume_Å3_per_atom": 12.64, "density_g_per_cm3": 6.39, "band_gap_eV": 7.02, "least_direct_gap_eV": 7.02, "magnetic_order_without_4f_moments": "none"}, "structure": {"cell": {"a": 5.761, "b": 7.965, "c": 5.509}, "sites": [["Sm", "4c", 0.0592, 0.25, 0.4823], ["Sc", "4a", 0, 0, 0], ["O", "4c", 0.4533, 0.25, 0.6168], ["O", "8d", 0.1979, 0.5616, 0.6963]], "relaxed_in": "PBE0", "starting_structure": "a measured one from the Crystallography Open Database", "before_relaxation": {"space_group": "Pnma", "cell": {"a": 5.762, "b": 7.967, "c": 5.534}, "sites": [["Sm", "4c", 0.0569, 0.25, 0.4854], ["Sc", "4a", 0, 0, 0], ["O", "4c", 0.4512, 0.25, 0.6118], ["O", "8d", 0.1944, 0.5606, 0.6986]]}}, "measured": ["Measured at an unlisted temperature: a = 5.762 Å, b = 7.967 Å and c = 5.534 Å (Liferovich and Mitchell, Journal of Solid State Chemistry 177, 2188, 2004; COD 1532830). The relaxed volume is 0.5% smaller. In the measured cell, the relaxed fractional coordinates put every atom within 0.03 Å of its measured place."], "notes_on_the_results": {"notes": ["Relaxed SmScO₃: space group Pnma, 20 atoms in the primitive cell, 12.64 Å³ per atom, 6.39 g/cm³", "Neighbours: Sm has 8 O at 2.29 to 2.86 Å [1 more O at 3.36 Å]. Sc has 6 O (2 at 2.08 and 4 at 2.11 Å) [ScO₆ octahedron]. O1 has 2 Sc at 2.11 Å and 2 Sm at 2.29 and 2.39 Å. O2 has 2 Sc at 2.08 and 2.11 Å (144° apart) and 3 Sm (1 at 2.33, 1 at 2.59 and 1 at 2.86 Å). The shortest Sm–Sc distance is 3.23 Å, Sm–Sm 3.85 Å and Sc–Sc 3.98 Å.", "Formation energy: −3.690 eV per atom, from rhombohedral Sm (space group R-3m), hcp Sc (space group P6_3/mmc, ferromagnetic in the lowest state that our search found in PBE0, unlike the real metal) and O₂ molecules.", "Magnetism: no moments. Sm's 4f moment is left out, since its 4f electrons are held in the core.", "r²SCAN had relaxed the crystal to 12.68 Å³ per atom.", "Band gap (PBE0): 7.02 eV, direct, at Γ. On this structure r²SCAN's gap is 5.02 eV, and direct."]}, "run_times": {"this_calculation": ["Our DFT code, r²SCAN single point, 4 runs (20 atoms): from 5 s (18 k-points) to 26 s (150 k-points) on 4 vCPUs, summing to 53 s.", "Our DFT code, r²SCAN relaxation (20 atoms, 36 k-points, 5 steps): 10 s on 4 vCPUs (AMD EPYC 9R45).", "Our DFT code, PBE0 relaxation (20 atoms, 18 k-points, 6 steps): 8.9 min on 16 vCPUs (Intel Xeon).", "Our DFT code, r²SCAN single point with band energies (20 atoms, 36 k-points, bands at 74 k-points): 16 s on 16 vCPUs (AMD EPYC).", "Our DFT code, r²SCAN single point with band energies (20 atoms, 36 k-points, bands at 6 k-points): 7 s on 4 vCPUs (AMD EPYC).", "Our DFT code, PBE0 single point (20 atoms, 24 k-points): 19 s on 16 vCPUs (AMD EPYC).", "Together these used 2.6 vCPU-hours."]}}